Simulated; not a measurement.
{"formula": "YRhAl11", "space_group": "C2/m", "property": "orbital make-up of the electronic states", "method": {"name": "r²SCAN, with Löwdin's projections of the states", "program": "our DFT code", "known_error": "In our tests on 61 crystals, our DFT code and VASP agreed within 0.05 eV on a centre and 1 point on a share nine times in ten, but another choice of orbitals often changes a share by 10 to 60% of itself, and typically moves a centre by 0.1 eV, or by 0.3 for an early metal's d and 0.7 for a metal's p."}, "notes": ["Our DFT code projects the states on free atoms' orbitals, made orthogonal by Löwdin's method, and our own script averages over energy, so counts and shares are approximate.", "A shell's centre is the mean energy of the middle 80% of its filled states, over all its element's atoms, and its marks are the means around their 10% and 90% points. Its count includes its share of the bonds, so a formally empty shell has one too.", "Energies are from the Fermi level, and states are counted down to −12 eV, or −17 for Y 4d and Al 3p. A shell may have gaps between its marks, so its centre is a mean and needn't be a level. Weight in a distant band can pull a mark far out, and the centre too.", "Densities of states are of both spins, and are converged to about 5%, except beside narrow peaks and in dips. Those at the Fermi level are averaged over about 0.1 eV, so beside a steep edge they take in its tail.", "The rest of the states lies in shells that aren't named, such as most elements' outer s, or in no orbital, as between the atoms. Most metals' empty p shells aren't projected on, so their neighbours' counts and shares take in part of that weight.", "The d shell of Y is wide enough to take in part of the neighbours' states, so its weight in the filled states and at the Fermi level can be too high."], "values": {"filled_shells": {"Y 4d": {"electrons_per_atom": 2.2, "centre_eV": -2.64, "lower_mark_eV": -6.5, "upper_mark_eV": -0.4}, "Rh 4d": {"electrons_per_atom": 8.5, "centre_eV": -3.69, "lower_mark_eV": -5.6, "upper_mark_eV": -1.7}, "Al 3p": {"electrons_per_atom": 2.1, "centre_eV": -4.45, "lower_mark_eV": -8.8, "upper_mark_eV": -1.0}}, "states_at_the_fermi_level_per_eV_per_atom": 0.39, "mean_states_per_eV_per_atom_in_ranges_from_the_fermi_level": {"−1.5 to 0 eV": 0.33, "−0.3 to 0 eV": 0.36, "0 to 0.3 eV": 0.44, "0 to 1.5 eV": 0.46}, "shares_at_the_fermi_level_percent": {"Al 3p": 49, "Y 4d": 12, "Rh 4d": 7, "the rest": 31}, "states_at_the_fermi_level_per_eV_per_atom_of_its_element": {"Y 4d": 0.63, "Rh 4d": 0.38, "Al 3p": 0.23}}, "structure": {"cell": {"a": 5.154, "b": 12.585, "c": 7.116, "beta": 110.2}, "sites": [["Y", "2a", 0, 0, 0], ["Rh", "2d", 0, 0.5, 0.5], ["Al", "2c", 0, 0, 0.5], ["Al", "4e", 0.25, 0.25, 0], ["Al", "8j", 0.1085, 0.3912, 0.2257], ["Al", "8j", 0.1814, 0.1749, 0.3576]], "relaxed_in": "r²SCAN", "starting_structure": "a calculated one from the Alexandria database"}, "ground_state": {"method": "r²SCAN", "program": "our DFT code", "energy_above_hull_meV_per_atom": 68, "magnetic_order": "none"}, "notes_on_the_results": {"notes": ["Within 1.5 eV of the Fermi level the density of states, per eV and atom and averaged over about 0.1 eV, is highest (0.50) at +1.40 eV. Within 1.5 eV of the Fermi level it is lowest (0.28) at −1.10 eV."]}, "run_times": {"this_property": ["Our DFT code, r²SCAN single point with density of states (13 atoms, 384 k-points, 2,250-point k-mesh for the density of states): 43 s on 16 vCPUs (AMD EPYC)."]}}